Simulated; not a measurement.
{"formula": "ScPO4", "space_group": "I4_1/amd", "property": "the electronic and static permittivities, Born charges and optical vibrations at Γ", "method": {"name": "the dielectric response, starting from the crystal as relaxed in HSE06", "program": "our DFT code", "run_in": "HSE06", "as_run": ["Our DFT code calculated the response to a field and the vibrations at Γ by perturbation theory in HSE06, for the relaxed crystal. The force constants come from a coarser k-mesh than usual, and are corrected by the change that r²SCAN shows between the two."], "by_quantity": ["birefringence: HSE06, of the electrons alone, at long wavelengths; in size", "refractive index: HSE06, of the electrons alone, at long wavelengths"], "in_general": "Perturbation theory gives the electronic permittivity and, except in most magnets, the Born charges. Where it can't take the ground state's functional, another stands in. Harmonic vibrations give the ions' part. Against measurements, r²SCAN's electronic permittivity was typically 5% off (HSE06's 2%), at worst 31% high or 66% low, and the top frequency 3%. Across 120 crystals, r²SCAN's static permittivity was typically 4% off below 20, and 21% above. Our DFT code gives the electrons' response and force constants. A repeat uses VASP. Our own scripts take slopes where runs give only forces or Berry phases, impose symmetry and sum rules, find the modes, and apply Gonze and Lee's formulas."}, "notes": ["Our DFT code calculated the response to a field and the vibrations at Γ by perturbation theory in HSE06, for the relaxed crystal. The force constants come from a coarser k-mesh than usual, and are corrected by the change that r²SCAN shows between the two."], "values": {"electronic_permittivity": 3.33, "static_permittivity": 10.9, "refractive_index": 1.824, "birefringence": 0.121, "lowest_optical_vibration_at_Γ_in_cm⁻¹": 134, "highest_vibration_at_Γ_without_the_longitudinal_shift_in_cm⁻¹": 1098, "highest_vibration_at_Γ_with_the_longitudinal_shift_in_cm⁻¹": 1223}, "structure": {"origin_choice": 2, "cell": {"a": 6.601, "c": 5.777}, "sites": [["Sc", "4a", 0, 0.75, 0.125], ["P", "4b", 0, 0.25, 0.375], ["O", "16h", 0, 0.0705, 0.2062]], "relaxed_in": "HSE06", "starting_structure": "a measured one from the Crystallography Open Database"}, "notes_on_the_results": {"notes": ["Electronic permittivity ε∞, with the ions held: 3.18 in the plane of a and b and 3.63 along c, with a mean of 3.33. Well below the gap and above the vibrations, the mean gives a refractive index of 1.824, and the birefringence is 0.121, with the higher index for a field along c.", "Born charges in e, as means over directions: Sc +3.95, P +3.83 (principal values +3.45, +3.45 and +4.60), O −1.95 (principal values −2.92, −1.86 and −1.06).", "Static permittivity, with the ions free and the cell held: 10.1 in the plane of a and b and 12.5 along c, with a mean of 10.9. Of the 7.54 that the ions add to the mean, 3.73 comes from the vibration at 265 cm⁻¹ (kinetic energy 67% Sc and 26% O) and 2.64 from that at 321 cm⁻¹ (60% Sc and 39% O). The polar vibrations' mean frequency, weighted by what each adds and taken over inverse squares, is 305 cm⁻¹.", "Optical vibrations at Γ, without the longitudinal shift, run from 134 to 1098 cm⁻¹, and number 33. The lowest one's kinetic energy is 100% O, and the highest one's 62% O and 38% P. With the field that a long polar wave brings, the highest frequency in any direction is 1223 cm⁻¹, and that vibration's kinetic energy is 53% O and 47% P."]}, "run_times": {"this_calculation": ["Our DFT code, HSE06 DFPT Γ-point phonons with their ground state (12 atoms, 45 k-points): 3.5 min on 16 vCPUs (Intel Xeon).", "Our DFT code, r²SCAN DFPT Γ-point phonons with their ground state (12 atoms, 45 k-points): 11 s on 4 vCPUs (AMD EPYC).", "Our DFT code, r²SCAN DFPT Γ-point phonons with their ground state (12 atoms, 72 k-points): 36 s on 16 vCPUs (Intel Xeon).", "Our DFT code, HSE06 single point (12 atoms, 3×3×3 k-mesh): 8 s on 16 vCPUs (Intel Xeon).", "Our DFT code, HSE06 DFPT permittivity and Born charges with their ground state (12 atoms, 3×3×3 k-mesh, 4×4×4 k-mesh for the field's response in a reduced basis, 800-point k-mesh for the sum of the electric susceptibility, 3×3×3 k-mesh for the exact exchange in that response): 3.9 min on 16 vCPUs (AMD EPYC).", "Together these used 2.2 vCPU-hours."]}}